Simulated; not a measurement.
{"formula": "SrCaAgGa", "space_group": "Amm2", "property": "relaxed structure and formation energy", "method": {"name": "r²SCAN", "program": "dft", "known_error": "On alloys and other crystals with few anions or none in our tests, it missed measured formation enthalpies by 0.05 eV per atom and volumes by 1.5% on average. Its competing phases and elements may have used any of our builds. Put on one zero, their energies agreed within 0.13 meV per atom in nine of ten, but about one magnetic run in fifty ended in another state."}, "notes": ["A learned potential took the relaxation's first steps, and DFT finished it. No distortion of lower symmetry was looked for, except any that an order of spins or orbitals brings, so the crystal may be unstable against one.", "The hull is built from a list of measured and predicted phases of these elements, in the same method. Most of those were relaxed by a learned potential and then loosely by DFT, which in a few left the potential's cell as it was.", "In our tests the cohesive energies of 22 transition metals missed by 0.4 eV per atom on average, and a compound carries its elements' errors in proportion.", "The states at the Fermi level are averaged over about 0.1 eV.", "The formation energy is relative to fcc Sr (ferromagnetic in r²SCAN, unlike the real metal; the moments lower that metal by about 8 meV per Sr atom), fcc Ca, fcc Ag and α-Ga.", "Our list of phases has no other structure of this formula, so none was compared."], "structure": {"cell": {"a": 4.637, "b": 4.258, "c": 11.794}, "sites": [["Sr", "2a", 0, 0, 0], ["Ca", "2b", 0.5, 0, 0.2864], ["Ag", "2b", 0.5, 0, 0.5933], ["Ga", "2a", 0, 0, 0.7159]], "relaxed_in": "r²SCAN", "before_relaxation": {"source": "a calculated one from the Alexandria database", "space_group": "Amm2", "cell": {"a": 4.635, "b": 4.265, "c": 11.932}, "sites": [["Sr", "2a", 0, 0, 0], ["Ca", "2b", 0.5, 0, 0.2888], ["Ag", "2b", 0.5, 0, 0.5907], ["Ga", "2a", 0, 0, 0.7192]]}}, "values": {"formation_energy_eV_per_atom": -0.341, "energy_above_hull_meV_per_atom": 71, "cohesive_energy_eV_per_atom": 2.74, "band_gap_eV": 0.0, "states_at_fermi_level_per_eV_per_atom": 0.86, "unenhanced_sommerfeld_coefficient_mJ_per_K2_per_mol_of_atoms": 2.02, "density_g_per_cm3": 4.35, "volume_Å3_per_atom": 29.11, "magnetic_order": "none", "dimensions_of_bonding": 3, "is_polar": true, "nearest_neighbours_Å": {"Ag–Ga": 2.73, "Ca–Ag": 3.12, "Sr–Ga": 3.32}, "neighbours": {"Sr": "3 Ga (2 at 3.32 and 1 at 3.35 Å), 4 Ag at 3.33 Å and 6 Ca (4 at 4.03 and 2 at 4.10 Å)", "Ca": "3 Ag (2 at 3.12 and 1 at 3.62 Å), 4 Ga at 3.26 Å and 6 Sr (4 at 4.03 and 2 at 4.10 Å)", "Ag": "2 Ga at 2.73 Å (116° apart), 3 Ca (2 at 3.12 and 1 at 3.62 Å) and 4 Sr at 3.33 Å", "Ga": "2 Ag at 2.73 Å (116° apart), 4 Ca at 3.26 Å and 3 Sr (2 at 3.32 and 1 at 3.35 Å)"}, "lowest_mixture_of_other_formulas": [{"formula": "SrAg", "space_group": "Pnma", "share_of_atoms": 0.471, "formation_energy_eV_per_atom": -0.289, "structure_is_from": "the Materials Project"}, {"formula": "Ca8Ga7", "space_group": "P2_13", "share_of_atoms": 0.441, "formation_energy_eV_per_atom": -0.519, "structure_is_by_analogy": true}, {"formula": "SrGa2", "space_group": "P6/mmm", "share_of_atoms": 0.044, "formation_energy_eV_per_atom": -0.602, "structure_is_from": "the Materials Project"}, {"formula": "CaAgGa", "space_group": "Imm2", "share_of_atoms": 0.044, "formation_energy_eV_per_atom": -0.464, "structure_is_by_analogy": true}], "energy_above_that_mixture_meV_per_atom": 71}, "notes_on_the_results": {"notes": ["No moments survive from a start with parallel spins. The first, coarse run had moments, which died in the relaxation."]}, "run_times": {"relaxation_and_ground_state": ["The learned potential PET-MAD, first guess at the structure, which DFT may not use (4 atoms): 12 s on 4 vCPUs (AMD EPYC).", "r²SCAN single point, 3 runs (4 atoms): from 6 s (270 k-points, light settings) to 15 s (72 k-points, spin-polarised) on 4 vCPUs (AMD EPYC), summing to 33 s.", "r²SCAN relaxation, 3 runs (4 atoms): from 19 s (320 k-points, spin-polarised, 6 steps) to 37 s (1,920 k-points, 8 steps) on 16 vCPUs (AMD EPYC), summing to 77 s.", "r²SCAN single point with band energies (4 atoms, 420 k-points, bands at 302 k-points): 17 s on 4 vCPUs (AMD EPYC).", "Together these used 25 vCPU-minutes."]}}